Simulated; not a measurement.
{"formula": "Li2FeV(PO4)2", "space_group": "P2_1/m", "property": "electric field gradients and quadrupole couplings", "method": {"name": "r²SCAN+U (U = 2.5 eV on Fe and 1 eV on V)", "program": "dft", "known_error": "In our tests on 74 crystals, none a known magnet or with a U, 83 quadrupole couplings lay typically 10% from the measured ones, but small ones can be far off, and in four salts with nearly degenerate d orbitals Fe's Mössbauer splittings were mostly 1.6 to 3 times too large."}, "notes": ["The gradients are for atoms at rest. Vzz is the tensor's principal value of largest size. A coupling is the size of eQVzz/h, for the isotope's tabulated quadrupole moment Q (Stone, IAEA, INDC(NDS)-0833, 2021). A site's number counts its element's sites in the structure's order.", "The gradients are those of the magnetic state, whose order, uneven filling of the orbitals or slight distortion can give a site a gradient or an asymmetry that the structure's symmetry forbids. Where it makes a site's atoms differ, the largest is given. An NQR line leaves out the hyperfine field of that order, which would split it.", "The remaining notes are on the crystal's structure and ground state.", "In our tests on oxides, the gap in r²SCAN with a U missed measured ones by 0.5 eV on average, and was about as often too wide as too narrow.", "r²SCAN+U can choose the wrong magnetic order, or give one to a crystal that really has none."], "caution": "Some of these results are doubtful; see the notes after them.", "values": {"sites": {"Li1": {"Vzz_1e21_V_per_m2": -0.065, "asymmetry": 0.37, "isotope": "7Li", "quadrupole_coupling_size_MHz": 0.063, "highest_NQR_line_MHz": 0.032}, "Li2": {"Vzz_1e21_V_per_m2": -0.078, "asymmetry": 0.74, "isotope": "7Li", "quadrupole_coupling_size_MHz": 0.076, "highest_NQR_line_MHz": 0.041}, "Fe": {"Vzz_1e21_V_per_m2": 17.3, "asymmetry": 0.36}, "V": {"Vzz_1e21_V_per_m2": 1.23, "asymmetry": 0.82, "Vzz_axis": "at 74° to its shortest bond (to O)", "isotope": "51V", "quadrupole_coupling_size_MHz": 1.54, "highest_NQR_line_MHz": 0.307}, "P1": {"Vzz_1e21_V_per_m2": -1.57, "asymmetry": 0.46}, "P2": {"Vzz_1e21_V_per_m2": -1.82, "asymmetry": 0.76}, "O1": {"Vzz_1e21_V_per_m2": 8.47, "asymmetry": 0.25, "isotope": "17O", "quadrupole_coupling_size_MHz": 5.25, "highest_NQR_line_MHz": 1.55}, "O2": {"Vzz_1e21_V_per_m2": 8.36, "asymmetry": 0.29, "isotope": "17O", "quadrupole_coupling_size_MHz": 5.17, "highest_NQR_line_MHz": 1.53}, "O3": {"Vzz_1e21_V_per_m2": 8.64, "asymmetry": 0.28, "isotope": "17O", "quadrupole_coupling_size_MHz": 5.35, "highest_NQR_line_MHz": 1.58}, "O4": {"Vzz_1e21_V_per_m2": 8.35, "asymmetry": 0.26, "isotope": "17O", "quadrupole_coupling_size_MHz": 5.17, "highest_NQR_line_MHz": 1.53}, "O5": {"Vzz_1e21_V_per_m2": 8.37, "asymmetry": 0.4, "isotope": "17O", "quadrupole_coupling_size_MHz": 5.18, "highest_NQR_line_MHz": 1.51}, "O6": {"Vzz_1e21_V_per_m2": 8.24, "asymmetry": 0.43, "isotope": "17O", "quadrupole_coupling_size_MHz": 5.1, "highest_NQR_line_MHz": 1.48}}}, "structure": {"cell": {"a": 4.694, "b": 6.011, "c": 10.332, "beta": 90.22}, "sites": [["Li", "2a", 0, 0, 0], ["Li", "2d", 0.5, 0, 0.5], ["Fe", "2e", 0.0303, 0.25, 0.2779], ["V", "2e", 0.4826, 0.25, 0.7762], ["P", "2e", 0.5909, 0.25, 0.0916], ["P", "2e", 0.9181, 0.25, 0.592], ["O", "2e", 0.2425, 0.25, 0.5943], ["O", "2e", 0.2665, 0.25, 0.0958], ["O", "2e", 0.7117, 0.25, 0.953], ["O", "2e", 0.7919, 0.25, 0.4545], ["O", "4f", 0.2159, 0.5464, 0.3365], ["O", "4f", 0.2726, 0.5461, 0.8387]], "relaxed_in": "r²SCAN+U (U = 2.5 eV on Fe and 1 eV on V)", "starting_structure": "a calculated one from the Materials Project"}, "ground_state": {"method": "r²SCAN+U", "program": "dft", "energy_above_hull_meV_per_atom": 7, "magnetic_order": "antiferromagnetic"}, "notes_on_the_results": {"notes": ["By Löwdin's projections, V's d orbitals hold 3.52 electrons, and dxy + dx²−y² − (dxz + dyz)/2 − dz² is −0.08, with z along the axis of Vzz. These counts move charge from anions to cations, so they compare only between sites with like neighbours, and to about 0.03 electron. A positive imbalance makes Vzz more positive, but uneven p orbitals, which aren't counted, often outweigh it.", "Where the asymmetry is near 1, Vzz's sign and axis say little.", "The remaining notes are on the crystal's structure and ground state.", "The electrons with a U may settle in several states, and this is the lowest that a search found in this cell."]}, "run_times": {"this_property": ["r²SCAN+U single point with electric field gradients (28 atoms, 120 k-points, spin-polarised): 89 s on 16 vCPUs (Intel Xeon).", "r²SCAN+U single point (28 atoms, 120 k-points, spin-polarised): 99 s on 16 vCPUs (Intel Xeon).", "Together these used 50 vCPU-minutes."]}}